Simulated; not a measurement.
{"formula": "Mn2PdTe4", "space_group": "Fd-3m", "property": "orbital make-up of the electronic states", "method": {"name": "r²SCAN+rVV10, with Löwdin's projections of the states", "program": "our DFT code", "known_error": "In our tests on 61 crystals, our DFT code and VASP agreed within 0.05 eV on a centre and 1 point on a share nine times in ten, but another choice of orbitals often changes a share by 10 to 60% of itself, and typically moves a centre by 0.1 eV, or by 0.3 for an early metal's d and 0.7 for a metal's p."}, "notes": ["Our DFT code projects the states on free atoms' orbitals, made orthogonal by Löwdin's method, and our own script averages over energy, so counts and shares are approximate.", "A shell's centre is the mean energy of the middle 80% of its filled states, over all its element's atoms, and its marks are the means around their 10% and 90% points. Its count includes its share of the bonds, so a formally empty shell has one too.", "Energies are from the Fermi level, and states are counted down to −12 eV, or −17 for Te 5s and Te 5p. A shell may have gaps between its marks, so its centre is a mean and needn't be a level. Weight in a distant band can pull a mark far out, and the centre too.", "Densities of states are of both spins, and are converged to about 5%, except beside narrow peaks and in dips. Those at the Fermi level are averaged over about 0.1 eV, so beside a steep edge they take in its tail.", "The rest of the states lies in shells that aren't named, such as most elements' outer s, or in no orbital, as between the atoms. Most metals' empty p shells aren't projected on, so their neighbours' counts and shares take in part of that weight.", "These states are calculated without spin–orbit coupling, which would split Te 5p.", "The remaining notes are on the crystal's structure and ground state.", "r²SCAN+rVV10 can give a metal moments that are too large, or that the real one lacks, and can choose the wrong order."], "values": {"filled_shells": {"Mn 3d": {"electrons_per_atom": 5.5, "centre_eV": -3.47, "lower_mark_eV": -4.7, "upper_mark_eV": -1.7}, "Pd 4d": {"electrons_per_atom": 9.3, "centre_eV": -2.82, "lower_mark_eV": -4.5, "upper_mark_eV": -1.1}, "Te 5s": {"electrons_per_atom": 1.8, "centre_eV": -11.59, "lower_mark_eV": -12.5, "upper_mark_eV": -8.2}, "Te 5p": {"electrons_per_atom": 4.4, "centre_eV": -3.25, "lower_mark_eV": -5.3, "upper_mark_eV": -0.9}}, "states_at_the_fermi_level_per_eV_per_atom": 0.4, "mean_states_per_eV_per_atom_in_ranges_from_the_fermi_level": {"−1.5 to 0 eV": 0.59, "−0.3 to 0 eV": 0.43, "0 to 0.3 eV": 0.42, "0 to 1.5 eV": 0.58}, "shares_at_the_fermi_level_percent": {"Te 5p": 61, "Mn 3d": 17, "Pd 4d": 15, "Te 5s": 2, "the rest": 5}, "states_at_the_fermi_level_per_eV_per_atom_of_its_element": {"Mn 3d": 0.23, "Pd 4d": 0.41, "Te 5s": 0.018, "Te 5p": 0.43}}, "structure": {"origin_choice": 2, "cell": {"a": 11.283}, "sites": [["Mn", "16c", 0, 0, 0], ["Pd", "8b", 0.375, 0.375, 0.375], ["Te", "32e", 0.242, 0.242, 0.242]], "relaxed_in": "r²SCAN+rVV10", "starting_structure": "a calculated one from the Alexandria database"}, "ground_state": {"method": "r²SCAN+rVV10", "program": "our DFT code", "energy_above_hull_meV_per_atom": 78, "magnetic_order": "ferrimagnetic"}, "notes_on_the_results": {"notes": ["Within 1.5 eV of the Fermi level the density of states, per eV and atom and averaged over about 0.1 eV, is highest (1.34) at the upper end of that range. Within 1.5 eV of the Fermi level it is lowest (0.34) at +0.60 eV.", "The remaining notes are on the crystal's structure and ground state.", "Another structure of this formula, one from Alexandria in space group C2/m, lies 28 meV per atom below the crystal."]}, "run_times": {"this_property": ["Our DFT code, r²SCAN+rVV10 single point with density of states (14 atoms, 6×6×6 k-mesh, 10×10×10 k-mesh for the density of states, spin-polarised): 76 s on 16 vCPUs (Intel Xeon)."]}}